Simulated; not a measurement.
{"formula": "AgVO2(IO3)2", "space_group": "Pccn", "property": "the band gap in LAK, TASK, mTASK or HLE17, semilocal stand-ins for a hybrid", "method": {"name": "a meta-GGA made for gaps, starting from the crystal as relaxed in r²SCAN", "program": "VASP 6.6.1", "settings": {"functional": "HLE17"}, "in_general": "Each meta-GGA is self-consistent on the ground state's structure and magnetic order, without spin–orbit coupling. Against measured gaps, our mean signed errors for s–p semiconductors and for insulators over 4.5 eV were: TASK +0.1 and −0.5 eV, mTASK +0.4 and +0.5, LAK −0.2 and −2.4, HLE17 −0.3 and −1.7, and r²SCAN −0.6 and −2.5. All were low for oxides with empty d shells, and TASK averaged −0.7 in oxides and fluorides. VASP gives the levels, and our own scripts find the band edges. Any check in GPAW calls Libxc through a wrapper of our own for LAK and HLE17, and makes some of its PAW files afresh."}, "structure": {"cell": {"a": 10.695, "b": 17.814, "c": 14.133}, "sites": [["Ag", "8e", 0.2381, 0.1403, 0.2413], ["Ag", "8e", 0.248, 0.1347, 0.0129], ["V", "8e", 0.2312, 0.6072, 0.2371], ["V", "8e", 0.2356, 0.612, 0.9928], ["I", "8e", -0.0022, 0.5121, 0.3775], ["I", "8e", 0.0093, 0.2155, 0.6234], ["I", "8e", 0.0185, 0.7064, 0.6239], ["I", "8e", 0.0432, 0.0179, 0.375], ["O", "8e", 0.069, 0.1197, 0.6214], ["O", "8e", 0.0813, 0.1013, 0.1203], ["O", "8e", 0.1004, 0.1347, 0.8806], ["O", "8e", 0.1092, 0.1109, 0.3804], ["O", "8e", 0.1057, 0.2442, 0.7253], ["O", "8e", 0.1088, 0.6635, 0.7229], ["O", "8e", 0.1068, 0.2499, 0.0267], ["O", "8e", 0.1065, 0.5316, 0.276], ["O", "8e", 0.1142, 0.5242, 0.4723], ["O", "8e", 0.1218, 0.6724, 0.528], ["O", "8e", 0.1233, 0.6685, 0.0211], ["O", "8e", 0.1324, 0.5203, 0.9779], ["O", "8e", 0.1384, 0.5135, 0.776], ["O", "8e", 0.1386, 0.6764, 0.2225], ["O", "8e", 0.2431, 0.6266, 0.8747], ["O", "8e", 0.2469, 0.5698, 0.1261]], "relaxed_in": "r²SCAN", "starting_structure": "a measured one from the Crystallography Open Database"}, "values": {"band_gap_in_HLE17_in_eV": null, "excess_of_the_least_direct_gap_over_the_band_gap_in_HLE17_in_eV": null}, "notes_on_the_results": {"notes": ["Band gap in HLE17, by VASP, on the structure that r²SCAN gave: not settled, since VASP was stopped at our time limit for one cycle."]}, "run_times": {"this_calculation": ["VASP, HLE17 ground state and band-edge search, unfinished, 2 runs (192 atoms, 4 k-points): 7.7 to 11 h each on 60 vCPUs (AMD EPYC)."]}}